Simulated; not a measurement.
{"formula": "Cs2RbWF6", "space_group": "Fm-3m", "property": "effective masses", "method": {"name": "r²SCAN+U without spin–orbit coupling or phonons, as the bare bands' conductivity masses, averaged over each edge's carriers at 300 K", "program": "The DFT code and BoltzTraP2 26.3.1"}, "notes": ["The distance to the next band is the least at one k-point, among the states within 0.1 eV of the edge.", "A density-of-states mass is that of one band with both spins which would hold as many carriers.", "Spin–orbit coupling on its heavy atoms can change the masses markedly.", "The moments are held in their order, which a real crystal may have lost at 300 K. Another order, even of nearly the same energy, can halve or double a heavy mass.", "These masses can depend strongly on the U, and with the same U two codes differed by a quarter in one of our tests. Real carriers in such a crystal may hop as small polarons, which are left out.", "The remaining notes are on the crystal's structure and ground state.", "The gap in r²SCAN+U may be too narrow, but a U on Mo or W can also open a gap in a crystal that is really a metal.", "The magnetic orders were compared without spin–orbit coupling, which is strong on W, and can change which is lowest.", "r²SCAN+U can choose the wrong magnetic order, or give one to a crystal that really has none."], "caution": "Some of these results are doubtful; see the notes after them.", "values": {"electron_mass_mₑ": 0.47, "electron_density_of_states_mass_mₑ": 0.29, "effective_density_of_conduction_states_at_300_K_per_cm3": 3.9e+18, "conduction_bottom_at": "Γ", "distance_to_the_next_conduction_band_of_its_spin_eV": 1.36, "distance_to_the_conduction_bottom_of_the_other_spin_eV": 0.27, "hole_mass_mₑ": 24, "hole_density_of_states_mass_mₑ": 27, "effective_density_of_valence_states_at_300_K_per_cm3": 3.6e+21, "valence_top_at": "X", "distance_to_the_next_valence_band_of_its_spin_eV": 0.0, "distance_to_the_valence_top_of_the_other_spin_eV": "over 3"}, "structure": {"cell": {"a": 9.437}, "sites": [["Cs", "8c", 0.25, 0.25, 0.25], ["Rb", "4a", 0, 0, 0], ["W", "4b", 0.5, 0.5, 0.5], ["F", "24e", 0.2801, 0, 0]], "relaxed_in": "r²SCAN+U (U = 3 eV on W)", "starting_structure": "a calculated one from the Alexandria database"}, "ground_state": {"method": "r²SCAN+U", "program": "dft", "energy_above_hull_meV_per_atom": 0, "magnetic_order": "ferromagnetic", "kind_of_order_is_decided_in_this_method": false}, "notes_on_the_results": {"notes": ["Holes, whose edge lies at X: 24.1 mₑ in all directions. Their density-of-states mass, that of one band with both spins which would hold as many carriers as all their valleys do, is 27.3 mₑ. Two bands of one spin meet at the edge, to within 5 meV. The other spin's edge lies about 4.05 eV lower.", "The remaining notes are on the crystal's structure and ground state.", "The lowest calculated mixture of competing phases rests on the fitted energy of W, with which that metal's compounds are usually off by 0.1 eV for each of its atoms, and seldom by over 0.3. Alloys and other metal-rich compounds of W are left out in r²SCAN+U, and one of them might lower the mixture.", "The magnetic order is undecided, since the lowest states are too close to rank with confidence.", "The gap depends on the order: in r²SCAN+U and on the same k-points, another state, with opposed spins and no net moment, has a gap that is 0.12 eV wider."], "on_the_method": {"known_error": "We have no test on magnets or on bands as narrow as its holes', whose masses depend strongly on the functional and the U, and whose real carriers often hop as small polarons."}}, "run_times": {"this_property": ["r²SCAN+U single point with band energies, 3 runs (10 atoms, 6×6×6 k-mesh, spin-polarised): from 8 s (bands at 1 k-point) to 12 s (bands at 10 k-points) on 4 vCPUs (AMD EPYC), summing to 31 s.", "r²SCAN+U single point with band energies, 4 runs (10 atoms, 6×6×6 k-mesh, spin-polarised): from 7 s (bands at 41 k-points) to 26 s (bands at 87 k-points) on 16 vCPUs, summing to 64 s.", "BoltzTraP2, band interpolation and Boltzmann transport (10 atoms, 5 bands, 114 irreducible k-points): 9 s on 4 vCPUs (AMD EPYC).", "Together these used 20 vCPU-minutes."]}}